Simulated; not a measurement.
{"material": "amorphous SiO₂/largely crystalline HfO₂ with an oxide layer of 75% Sc and 25% Gd", "family": "dipole layers between amorphous silica and largely crystalline hafnia", "design": {"dopant": "Sc", "codopant": "Gd", "share": 25}, "added_cations_1e14_per_cm2": {"Gd": 1.81, "Sc": 5.44}, "method": "Learned potentials made this structure. NEP89 quenched the two films, and PET-MAD relaxed them, and then, with every mass set to 25 u, melted the middle of the stack at 5000 K, held it at 3200 K for 4.5 ps, cooled it to 1400 K in 9 ps and then to 100 K, and relaxed it. r²SCAN in VASP at 420 eV (PAW, Γ point, dipole correction) then relaxed it for up to 12 steps, towards 0.12 eV/Å. Atoms tagged 0 stayed where the potentials put them, and those tagged 2 moved as one body. A threshold shift is the vacuum step of a blank, which is the same stack with a layer of HfO₂, less this stack's. The learned potential is poor for open 4f shells, so it melted Y in place of Gd, and only the DFT relaxation tells the two apart. There Gd is trivalent, with its 4f electrons held in the core, so their levels are left out of the gap. Our DFT code has no PAW file of Eu, Gd or Yb with 4f in the core, so VASP calculated these cells. The undoped ones are our DFT code's.", "check_against_measurements": "This method missed its check: for six elements, differences between mean shifts were 0.32 V off, where 0.25 was allowed and predicting no change gives 0.44. That supports a large change's direction, and not its size. The other quantities are unchecked. Measured with Gd alone, in other stacks: about −0.35 V from a cap of unknown dose, though +0.11 V without the gate's silicon overlayer (Caraveo-Frescas et al., Applied Physics Letters, 2012). Measured with Sc alone, in other stacks: −0.05 V for a whole film of its oxide, with fixed charge taken out (Adachi et al., ECS Transactions 11(4), 157, 2007).", "limits": "There is no silicon channel, gate metal or fixed charge, and the layer was put at the interface by hand. The potentials have no explicit long-range electrostatics. PET-MAD's energies favour large dipoles more than r²SCAN's do, so it probably exaggerates differences between layers. The slab's free faces can set its gap. The melt's height is fixed by an assumed volume for each oxide, which the added thickness mostly repeats.", "note": "This is one small glass. Its step scatters from glass to glass by 0.6 to 1.2 V, depending on the layer, so only the mean of many is a prediction. A state's shares are of its weight inside VASP's PAW spheres, and another division would give other shares.", "zero_of_the_shifts": "The blank only adds HfO₂ to HfO₂, which should shift nothing, yet its vacuum step lies 0.26 ± 0.05 V from that of the stack with no layer, for an unknown cause. So the zero of these shifts is unsure by about that much, and those from the blank were mostly more negative than the measured ones.", "threshold_shift_of_all_cells_V": {"mean": -0.302, "standard_error": 0.073, "cells": 128, "mean_from_the_stack_with_no_layer": -0.037}, "r2SCAN": {"vacuum_step_hafnia_less_silica_eV": -0.621, "slab_gap_eV": 4.256, "highest_filled_state_shares": {"O": 0.89, "Si": 0.0, "Hf": 0.1, "Sc": 0.01, "Gd": 0.0}, "lowest_empty_state_shares": {"O": 0.15, "Si": 0.0, "Hf": 0.82, "Sc": 0.02, "Gd": 0.0}, "threshold_shift_V": -0.904, "largest_force_left_eV_per_angstrom": 0.116, "dopants": {"Gd": {"effective_coordination_number": 5.16, "oxygen_bond_angstrom": 2.277, "share_of_its_oxygens_on_Si": 0.64, "share_of_its_oxygens_on_Hf": 0.64}, "Sc": {"effective_coordination_number": 5.47, "oxygen_bond_angstrom": 2.117, "share_of_its_oxygens_on_Si": 0.39, "share_of_its_oxygens_on_Hf": 0.75}}, "Si_O_Si_bridges": 41, "oxygens_on_one_Si": 15, "O_O_bonds": 0}, "structure_from_the_learned_potentials": {"cell_angstrom": [10.5, 10.5, 29.0], "elements": "O Si Si O O O Si O O O O Si O Si Si O Si Si O O O Si Si O O O O O O O O O Si O O O Si Si O O O Si O O O O Si O Si O Si O O O O Si O O Si Si O O Si Si O O Si O Si O O O Hf O O Hf O O Hf O O O Hf Hf Hf O O Hf O O Hf O O Hf O O O Hf O O O O O O Hf Hf O O O O O O O O O O O Hf Hf O O O O O O Hf Hf O O Hf O O Hf Hf Hf O O O O Hf O Hf Hf Hf O Sc Gd O O O O Sc O Sc O O Sc O Sc O O Sc O Gd", "tags": "11011110011110101111101110110111100101000000001100000110011111001001000012212211222112212211122211111112211121121222122111212212221122222111122111111111111111111111", "positions_angstrom": [[1.042, 2.309, 9.864], [1.751, 8.089, 9.551], [0.545, 3.571, 8.986], [1.455, 0.971, 14.261], [10.262, 4.176, 10.357], [0.395, 2.124, 12.393], [7.037, 2.924, 11.278], [4.433, 6.752, 5.399], [5.133, 9.379, 5.895], [9.398, 9.255, 10.761], [4.852, 5.489, 9.614], [9.577, 7.686, 10.859], [7.146, 9.236, 15.529], [8.955, 9.348, 7.036], [3.571, 7.918, 13.934], [5.259, 4.156, 5.455], [5.077, 4.455, 16.542], [7.187, 10.316, 14.19], [3.583, 3.866, 16.366], [8.645, 3.032, 11.742], [5.947, 4.45, 15.159], [8.358, 6.497, 8.289], [3.399, 9.932, 11.414], [6.372, 3.025, 12.778], [6.338, 1.74, 10.405], [4.256, 7.725, 7.836], [8.685, 6.696, 9.891], [9.397, 7.147, 12.375], [6.817, 6.023, 8.213], [3.596, 8.825, 12.566], [8.791, 6.661, 15.084], [8.59, 0.594, 14.499], [5.897, 0.335, 9.655], [9.848, 2.943, 8.012], [9.446, 10.3, 8.25], [0.235, 8.914, 15.18], [4.066, 5.213, 5.833], [1.974, 1.791, 12.956], [5.896, 3.523, 7.865], [5.955, 1.586, 5.94], [10.474, 4.151, 5.722], [6.244, 3.152, 6.319], [1.408, 8.662, 8.073], [2.59, 8.597, 5.832], [10.284, 9.016, 6.11], [8.441, 7.936, 7.609], [7.02, 3.966, 13.986], [9.255, 1.261, 10.334], [6.064, 0.06, 6.553], [7.864, 3.404, 6.133], [1.165, 8.214, 6.54], [2.559, 4.74, 5.385], [1.379, 4.453, 7.889], [7.273, 10.003, 9.656], [2.839, 0.836, 11.982], [1.242, 4.994, 6.337], [0.971, 6.608, 6.368], [2.627, 6.73, 9.504], [10.168, 2.452, 10.952], [8.841, 10.361, 9.744], [4.755, 10.187, 10.57], [6.953, 4.184, 10.223], [9.262, 3.897, 6.797], [3.867, 6.323, 8.626], [2.339, 9.332, 10.353], [5.434, 0.229, 8.053], [4.122, 8.143, 6.238], [0.562, 7.399, 10.374], [6.134, 4.733, 8.927], [9.126, 5.378, 7.439], [7.634, 10.082, 6.396], [3.843, 5.244, 7.432], [5.059, 10.03, 16.084], [5.481, 7.582, 21.798], [5.48, 10.305, 21.604], [10.486, 2.051, 17.985], [8.981, 7.581, 21.796], [7.233, 5.095, 23.559], [0.295, 7.385, 18.256], [0.638, 6.098, 16.0], [8.983, 10.304, 21.605], [0.23, 2.654, 23.609], [8.981, 3.802, 23.186], [8.926, 4.848, 19.462], [7.227, 2.128, 18.401], [3.73, 5.096, 23.559], [8.979, 2.331, 21.796], [3.836, 2.026, 18.02], [3.73, 7.904, 23.611], [7.23, 2.654, 23.615], [8.926, 9.852, 19.509], [9.307, 8.695, 17.789], [0.07, 0.925, 19.823], [8.982, 9.051, 23.188], [0.232, 7.903, 23.611], [0.232, 10.346, 23.562], [0.052, 0.771, 16.338], [2.039, 4.87, 19.547], [9.279, 5.964, 17.87], [0.115, 5.036, 13.591], [7.194, 8.927, 19.678], [7.173, 0.943, 20.002], [0.303, 8.839, 19.778], [0.23, 5.096, 23.559], [1.982, 3.801, 23.186], [0.127, 7.096, 14.359], [2.057, 6.262, 18.147], [3.851, 0.965, 19.8], [7.231, 10.344, 23.562], [3.904, 6.194, 19.964], [7.206, 9.331, 12.942], [8.983, 5.055, 21.602], [3.631, 8.926, 19.774], [1.982, 10.304, 21.604], [5.482, 5.056, 21.603], [5.482, 2.33, 21.799], [7.159, 3.61, 19.758], [5.482, 3.802, 23.186], [7.23, 6.466, 22.086], [1.917, 1.346, 18.166], [7.22, 6.074, 19.905], [0.18, 6.165, 19.978], [1.982, 2.33, 21.797], [5.105, 8.785, 17.684], [3.731, 2.654, 23.612], [3.731, 1.215, 22.087], [5.573, 4.957, 19.472], [7.232, 7.903, 23.613], [1.98, 5.055, 21.603], [1.981, 9.051, 23.187], [8.789, 3.375, 17.824], [3.652, 3.695, 19.249], [0.23, 6.466, 22.085], [5.482, 9.052, 23.188], [0.23, 1.215, 22.086], [1.981, 7.582, 21.795], [3.731, 10.345, 23.563], [4.966, 7.174, 14.155], [1.895, 8.93, 17.727], [1.931, 10.121, 19.465], [2.594, 3.19, 13.363], [7.23, 1.216, 22.088], [3.73, 6.466, 22.085], [5.495, 9.887, 19.483], [5.127, 5.773, 17.527], [1.805, 10.228, 15.875], [7.085, 7.363, 13.884], [8.692, 0.754, 17.932], [5.708, 3.349, 17.621], [8.359, 3.445, 14.77], [3.459, 9.031, 15.17], [9.318, 5.028, 12.185], [5.658, 0.801, 17.843], [9.134, 9.771, 16.173], [5.852, 0.636, 14.567], [0.367, 3.325, 16.03], [9.443, 4.91, 16.124], [7.475, 5.273, 13.096], [10.068, 1.966, 14.662], [0.442, 3.707, 19.176], [3.561, 0.806, 16.372], [3.669, 7.526, 18.324], [2.27, 6.921, 13.976], [2.027, 4.57, 14.892]]}, "structure_after_r2SCAN": {"cell_angstrom": [10.5, 10.5, 29.0], "elements": "O Si Si O O O Si O O O O Si O Si Si O Si Si O O O Si Si O O O O O O O O O Si O O O Si Si O O O Si O O O O Si O Si O Si O O O O Si O O Si Si O O Si Si O O Si O Si O O O Hf O O Hf O O Hf O O O Hf Hf Hf O O Hf O O Hf O O Hf O O O Hf O O O O O O Hf Hf O O O O O O O O O O O Hf Hf O O O O O O Hf Hf O O Hf O O Hf Hf Hf O O O O Hf O Hf Hf Hf O Sc Gd O O O O Sc O Sc O O Sc O Sc O O Sc O Gd", "tags": "11011110011110101111101110110111100101000000001100000110011111001001000012212211222112212211122211111112211121121222122111212212221122222111122111111111111111111111", "positions_angstrom": [[1.034, 2.318, 9.87], [1.757, 8.111, 9.552], [0.545, 3.571, 8.986], [1.413, 1.019, 14.167], [10.214, 4.175, 10.321], [0.338, 2.113, 12.338], [7.011, 2.899, 11.21], [4.433, 6.752, 5.399], [5.133, 9.379, 5.895], [9.433, 9.306, 10.741], [4.854, 5.488, 9.614], [9.582, 7.736, 10.834], [6.976, 9.255, 15.282], [8.955, 9.348, 7.036], [3.391, 7.902, 13.825], [5.259, 4.156, 5.455], [4.913, 4.381, 16.346], [7.026, 10.312, 13.917], [3.432, 3.768, 16.174], [8.602, 3.016, 11.729], [5.783, 4.434, 14.97], [8.358, 6.497, 8.289], [3.374, 9.968, 11.364], [6.256, 2.982, 12.653], [6.339, 1.737, 10.308], [4.256, 7.725, 7.836], [8.719, 6.71, 9.875], [9.307, 7.189, 12.323], [6.817, 6.023, 8.213], [3.506, 8.814, 12.47], [8.609, 6.702, 14.919], [8.422, 0.598, 14.214], [5.895, 0.308, 9.637], [9.848, 2.943, 8.012], [9.446, 10.3, 8.25], [0.089, 8.983, 14.94], [4.066, 5.213, 5.833], [1.943, 1.829, 12.876], [5.896, 3.523, 7.865], [5.955, 1.586, 5.94], [10.474, 4.151, 5.722], [6.244, 3.152, 6.319], [1.408, 8.662, 8.073], [2.59, 8.597, 5.832], [10.284, 9.016, 6.11], [8.441, 7.936, 7.609], [6.873, 3.951, 13.838], [9.192, 1.314, 10.262], [6.064, 0.06, 6.553], [7.864, 3.404, 6.133], [1.165, 8.214, 6.54], [2.559, 4.74, 5.385], [1.379, 4.453, 7.889], [7.27, 9.97, 9.64], [2.823, 0.875, 11.917], [1.242, 4.994, 6.337], [0.971, 6.608, 6.368], [2.632, 6.749, 9.505], [10.121, 2.467, 10.916], [8.824, 10.382, 9.727], [4.756, 10.185, 10.56], [6.992, 4.186, 10.188], [9.262, 3.897, 6.797], [3.867, 6.323, 8.626], [2.323, 9.402, 10.28], [5.434, 0.229, 8.053], [4.122, 8.143, 6.238], [0.582, 7.435, 10.414], [6.134, 4.733, 8.927], [9.126, 5.378, 7.439], [7.634, 10.082, 6.396], [3.843, 5.244, 7.432], [4.927, 10.024, 15.847], [5.321, 7.453, 21.518], [5.319, 10.176, 21.324], [10.332, 1.959, 17.793], [8.82, 7.452, 21.516], [7.072, 4.966, 23.279], [0.134, 7.25, 17.949], [0.426, 6.22, 15.898], [8.823, 10.176, 21.325], [0.07, 2.526, 23.329], [8.82, 3.673, 22.906], [8.754, 4.75, 19.214], [7.073, 2.04, 18.18], [3.569, 4.967, 23.279], [8.818, 2.202, 21.516], [3.673, 1.931, 17.795], [3.569, 7.775, 23.331], [7.07, 2.525, 23.335], [8.786, 9.727, 19.241], [9.204, 8.629, 17.509], [-0.085, 0.819, 19.562], [8.822, 8.922, 22.908], [0.071, 7.774, 23.331], [0.071, 10.217, 23.282], [-0.155, 0.8, 16.094], [1.902, 4.794, 19.286], [9.069, 5.882, 17.65], [-0.086, 5.056, 13.521], [7.047, 8.833, 19.376], [6.998, 0.834, 19.747], [0.155, 8.724, 19.514], [0.069, 4.967, 23.279], [1.821, 3.672, 22.906], [-0.049, 7.166, 14.224], [1.927, 6.158, 17.877], [3.683, 0.862, 19.543], [7.07, 10.215, 23.282], [3.742, 6.083, 19.709], [7.056, 9.288, 12.696], [8.822, 4.926, 21.322], [3.488, 8.827, 19.51], [1.821, 10.175, 21.324], [5.321, 4.927, 21.323], [5.321, 2.202, 21.519], [6.993, 3.507, 19.531], [5.321, 3.673, 22.906], [7.07, 6.338, 21.806], [1.757, 1.149, 17.843], [7.056, 5.962, 19.643], [0.033, 6.046, 19.696], [1.821, 2.201, 21.517], [4.96, 8.746, 17.418], [3.57, 2.526, 23.332], [3.57, 1.086, 21.807], [5.414, 4.854, 19.234], [7.071, 7.774, 23.333], [1.819, 4.926, 21.323], [1.821, 8.922, 22.907], [8.654, 3.264, 17.641], [3.488, 3.594, 18.995], [0.069, 6.337, 21.805], [5.321, 8.923, 22.908], [0.069, 1.086, 21.806], [1.82, 7.453, 21.515], [3.57, 10.216, 23.283], [4.748, 7.094, 14.07], [1.749, 8.819, 17.479], [1.775, 9.965, 19.21], [2.508, 3.269, 13.196], [7.069, 1.087, 21.808], [3.57, 6.338, 21.805], [5.354, 9.797, 19.216], [4.946, 5.707, 17.308], [1.669, 10.276, 15.779], [6.877, 7.344, 13.722], [8.52, 0.654, 17.702], [5.57, 3.289, 17.409], [8.195, 3.434, 14.634], [3.289, 9.015, 15.042], [9.178, 5.07, 12.053], [5.509, 0.742, 17.596], [8.959, 9.78, 15.941], [5.657, 0.589, 14.268], [0.234, 3.363, 15.801], [9.276, 4.894, 15.882], [7.325, 5.249, 12.932], [9.939, 1.974, 14.444], [0.352, 3.596, 18.899], [3.471, 0.823, 16.105], [3.529, 7.443, 18.035], [2.059, 6.949, 13.823], [1.896, 4.631, 14.752]]}, "run_times": ["melt and quench of 2 cells with the learned potential PET-MAD, 64 runs (164 atoms): 2,049 to 6,253 s each on 4 vCPUs (AMD EPYC, Intel Xeon).", "r²SCAN relaxation in VASP, 128 runs (164 atoms): 1,185 to 4,456 s each on 16 vCPUs (AMD EPYC, Intel Xeon).", "HSE06 single point in VASP, 4 runs (164 atoms): 1,251 to 1,996 s each on 16 vCPUs (AMD EPYC, Intel Xeon)."]}